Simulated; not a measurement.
{"material": "Pm-3m YMg(110) on R-3m PtCoO₂(01-12)", "family": "joints between two conductors", "design": {"substrate": "PtCoO2", "film": "YMg", "fit": 1}, "method": "One abrupt interface between two stoichiometric slabs in vacuum, at 0 K, with the film strained to the substrate. Indices are on the axes of each space group's standard setting. Each crystal was relaxed beforehand in r²SCAN+rVV10 in VASP. The learned potential PET-MAD ranked its faces and endings, and with D3 chose the arrangement, and but for magnetic metals and some other magnets set the film's thinning and inner displacements and each slab's far face, which DFT holds as they are. r²SCAN+rVV10 in our DFT code (PAW, 480 eV, dipole correction) relaxed up to 6 Å on each side of the interface, and the same atoms of each slab alone, for up to three pairs of endings. The values are those of the pair with the highest work of separation less the cost of its two cuts, which is the potential's less what the bare slabs gain in DFT.", "check_against_measurements": {"summary": "The works were compared with published values for 30 pairs. The 6 pairs of solid elements, whose values rest on estimated surface energies, were 0.27 J/m² off (root mean square), but the 24 of a metal on a carbide, nitride or boride, mostly measured as liquid drops and then raised by 28% (the median by which the solid metals' calculated surface energies exceed their liquids' measured surface tensions), were 1.3 J/m² too high on average, and their differences hardly beat predicting none (1.15 against 1.26 J/m²). The work functions of 41 faces, nearly all of elements, were 0.31 eV off, and 0.11 eV too low on average. Works between other compounds, and the distance, are unchecked. About a fifth of the library was added after this comparison: most of its magnets, ordered alloys and semimetals, every crystal of over 24 atoms, and those with Pr, Nd or a noble gas.", "properties": {"work of separation": {"bar": "missed, with an error in a change of 1.18 J/m², against a bar of 0.45 and 1.44 for predicting no change", "least_change_taken_as_resolved": "1.45 J/m²"}, "contact potential": {"bar": "missed, with an error in a change of 0.41 eV, against a bar of 0.30 and 0.82 for predicting no change", "least_change_taken_as_resolved": "0.45 eV"}}}, "warnings": ["Nothing tests how far the two crystals would react in time, or whether this interface could be grown. Other faces, endings or oxygen contents can give very different values."], "substrate": {"formula": "PtCoO2", "space_group": "R-3m", "lattice_lengths_A": [2.815, 2.815, 17.819], "face": "(01-12)", "cells_in_the_ending": 1, "outer_planes_before_relaxing": "O, PtCo at 0.5 Å, O at 1.1 Å, O at 2.4 Å", "on_the_relaxed_bare_face": "each element's outermost atom lies at a depth of 0.0 Å for O, 0.5 Å for Co and 0.6 Å for Pt", "bare_work_function_eV": 5.01}, "film": {"formula": "YMg", "space_group": "Pm-3m", "lattice_lengths_A": [3.802, 3.802, 3.802], "face": "(110)", "cells_in_the_ending": 1, "outer_planes_before_relaxing": "YMg, YMg at 2.7 Å", "on_the_relaxed_bare_face": "each element's outermost atom lies at a depth of 0.0 Å for Mg and 0.1 Å for Y", "note": "The lattice lengths are the unstrained crystal's, and the bare levels the strained film's.", "bare_work_function_eV": 3.73}, "fit": "6 cells of YMg(110) on 7 of PtCoO₂(01-12), with [1-10] along [6-4-21], in 121.4 Å² and 200 atoms; the film is strained by +2.0% and −3.0% in the plane and −0.5% along its normal", "values": {"work_of_separation_J_per_m2": 3.65, "shortest_distance_across_A": 1.94, "contact_potential_eV": -1.27}, "standard_errors": {}, "definitions": {"work_of_separation_J_per_m2": "The energy to part the interface into two relaxed slabs, with the film still strained.", "shortest_distance_across_A": "The shortest distance between an atom of the substrate and one of the film.", "contact_potential_eV": "The film's work function less the substrate's, on the bare faces that join."}, "search": ["the learned potential PET-MAD, with D3's dispersion, relaxed 32 placings, and has a work of separation of 3.68 J/m² for this one", "PtCoO₂ ends, before relaxing and in one cell of its face, in O, PtCo at 0.5 Å, O at 1.1 Å, O at 2.4 Å", "YMg ends, before relaxing and in one cell of its face, in YMg, YMg at 2.7 Å"], "other_endings": [], "bonding": "shortest distance across 1.94 Å (Mg–O, the film's atom first); contacts within 1.17 times their covalent radii and 0.7 Å of both atoms' shortest: Mg–O 4.1 per nm² at 1.94–2.27 Å, Y–O 8.2 per nm² at 2.07–2.74 Å, Y–Co 6.6 per nm² at 2.42–2.94 Å, Mg–Co 4.1 per nm² at 2.65–2.89 Å, Mg–Pt 3.3 per nm² at 2.68–3.20 Å, Y–Pt 3.3 per nm² at 2.76–3.02 Å", "structure": {"cell_A": [[-8.446, 6.158, 0.0], [-2.815, -12.316, 0.0], [0.0, 0.0, 35.84]], "symbols": "O Co Pt O O Co Pt O O Co Pt O O Co Pt O O Co Pt O O Co Pt O O Co Pt O O Co Pt O O Co Pt O O Co Pt O O Co Pt O O Co Pt O O Co Pt O O Co Pt O O Co Pt O O Co Pt O O Co Pt O O Co Pt O O Co Pt O O Co Pt O O Co Pt O O Co Pt O O Co Pt O O Co Pt O O Co Pt O O Co Pt O O Co Pt O O Co Pt O O Co Pt O O Co Pt O O Co Pt O O Co Pt O O Co Pt O O Co Pt O O Co Pt O Y Mg Y Mg Y Mg Y Mg Y Mg Y Mg Y Mg Y Mg Y Mg Y Mg Y Mg Y Mg Y Mg Y Mg Y Mg Y Mg Y Mg Y Mg Y Mg Y Mg Y Mg Y Mg Y Mg Y Mg Y Mg Y Mg Y Mg Y Mg Y Mg Y Mg", "substrate_atoms": 140, "positions_from_the_learned_potential_A": [[-7.04, -3.74, 6.55], [-8.44, -2.67, 7.06], [-7.04, -5.62, 7.1], [-7.04, -1.44, 7.52], [-8.45, -3.07, 8.86], [-7.04, -1.92, 9.36], [-8.45, -5.0, 9.41], [-8.45, -0.78, 9.9], [-7.04, -2.43, 11.19], [-8.45, -1.29, 11.71], [-7.04, -4.37, 11.71], [-7.04, -0.14, 12.24], [-8.44, -1.79, 13.53], [-7.03, -0.63, 14.05], [-8.45, -3.73, 14.04], [-8.45, -5.64, 14.58], [-7.03, -1.13, 15.92], [-8.4, -6.18, 16.5], [-7.0, -3.07, 16.42], [-6.97, -5.02, 16.92], [-7.04, 2.41, 6.55], [-8.44, 3.49, 7.06], [-7.04, 0.53, 7.1], [-7.04, 4.72, 7.52], [-8.45, 3.09, 8.86], [-7.04, 4.24, 9.36], [-8.45, 1.15, 9.41], [-8.45, 5.38, 9.9], [-7.04, 3.73, 11.19], [-8.45, 4.87, 11.71], [-7.04, 1.79, 11.71], [-9.85, -6.3, 12.26], [-8.45, 4.39, 13.54], [-9.86, -6.78, 14.08], [-8.44, 2.44, 14.01], [-8.44, 0.52, 14.54], [-7.05, 5.02, 16.0], [-8.45, -0.02, 16.44], [-7.09, 3.04, 16.41], [-7.12, 1.15, 17.12], [-4.22, -3.74, 6.55], [-5.63, -2.67, 7.06], [-4.22, -5.62, 7.1], [-4.22, -1.44, 7.52], [-5.63, -3.07, 8.86], [-4.22, -1.92, 9.36], [-5.63, -5.0, 9.41], [-5.63, -0.78, 9.9], [-4.22, -2.43, 11.19], [-5.63, -1.29, 11.71], [-4.22, -4.37, 11.71], [-4.22, -0.14, 12.25], [-5.63, -1.78, 13.54], [-4.23, -0.62, 14.07], [-5.62, -3.73, 14.04], [-5.61, -5.65, 14.59], [-4.27, -1.12, 15.97], [-5.58, -6.18, 16.48], [-4.19, -3.12, 16.46], [-4.14, -5.1, 17.05], [-4.22, 2.41, 6.55], [-5.63, 3.49, 7.06], [-4.22, 0.53, 7.1], [-7.04, -7.59, 7.52], [-5.63, 3.09, 8.86], [-7.04, -8.08, 9.36], [-5.63, 1.15, 9.41], [-8.45, -6.94, 9.9], [-7.04, -8.59, 11.19], [-8.45, -7.45, 11.71], [-4.22, 1.79, 11.71], [-7.04, -6.3, 12.25], [-8.45, -7.93, 13.54], [-7.04, -6.79, 14.07], [-5.63, 2.45, 14.01], [-5.64, 0.54, 14.52], [-7.02, -7.3, 15.92], [-5.69, 0.04, 16.47], [-4.26, 3.09, 16.47], [-4.32, 1.15, 17.16], [-1.41, -3.74, 6.55], [-2.81, -2.67, 7.06], [-1.41, -5.62, 7.1], [-1.41, -1.44, 7.52], [-2.81, -3.07, 8.86], [-1.41, -1.92, 9.36], [-2.82, -5.0, 9.41], [-2.81, -0.78, 9.9], [-1.41, -2.43, 11.19], [-2.82, -1.29, 11.71], [-1.41, -4.37, 11.71], [-1.41, -0.14, 12.25], [-2.82, -1.77, 13.54], [-1.42, -0.61, 14.08], [-2.82, -3.72, 13.99], [-2.82, -5.64, 14.49], [-1.45, -1.09, 15.93], [-2.75, -6.15, 16.38], [-1.44, -3.04, 16.35], [-1.43, -4.99, 16.83], [-4.22, -9.9, 6.55], [-5.63, -8.83, 7.06], [-1.41, 0.53, 7.1], [-4.22, -7.59, 7.52], [-5.63, -9.22, 8.86], [-4.22, -8.08, 9.36], [-2.82, 1.15, 9.41], [-5.63, -6.94, 9.9], [-4.22, -8.59, 11.19], [-5.63, -7.45, 11.71], [-4.22, -10.52, 11.71], [-4.23, -6.3, 12.25], [-5.63, -7.94, 13.54], [-4.22, -6.8, 14.06], [-5.65, -9.88, 14.04], [-2.83, 0.53, 14.59], [-4.17, -7.34, 15.96], [-2.87, -0.01, 16.54], [-4.22, -9.3, 16.43], [-4.22, -11.19, 17.15], [-9.85, -3.74, 6.55], [-2.81, -8.83, 7.06], [-9.85, -5.62, 7.1], [-9.85, -1.44, 7.52], [-2.81, -9.22, 8.86], [-9.85, -1.92, 9.36], [-2.82, -11.16, 9.41], [-2.81, -6.94, 9.9], [-9.85, -2.43, 11.19], [-2.82, -7.45, 11.71], [-9.85, -4.37, 11.71], [-9.85, -0.14, 12.23], [-2.81, -7.95, 13.53], [-9.84, -0.64, 14.04], [-2.81, -9.88, 14.04], [-2.82, -11.79, 14.58], [-9.82, -1.17, 15.88], [-0.03, -0.02, 16.53], [-9.82, -3.08, 16.55], [-9.79, -5.11, 17.28], [-7.17, 4.74, 29.2], [-2.01, -1.42, 29.29], [-0.84, 0.12, 26.67], [-8.35, 3.2, 26.62], [-7.18, 4.74, 23.99], [-2.02, -1.42, 23.99], [-0.88, 0.13, 21.38], [-8.28, 3.28, 21.37], [-7.18, 4.89, 18.47], [-2.09, -1.64, 18.6], [-2.95, 1.66, 29.2], [-6.23, 1.66, 29.29], [-5.06, 3.2, 26.67], [-4.12, 0.12, 26.62], [-2.96, 1.66, 23.99], [-6.24, 1.66, 23.99], [-5.05, 3.18, 21.36], [-4.18, 0.05, 21.27], [-2.85, 1.67, 18.72], [-5.83, 1.84, 18.49], [-1.07, -4.5, 29.2], [-4.35, -4.5, 29.29], [-3.19, -2.96, 26.67], [-2.25, -6.04, 26.62], [-1.08, -4.5, 23.99], [-4.36, -4.5, 23.99], [-3.13, -2.96, 21.43], [-2.29, -6.04, 21.17], [-8.92, 1.66, 18.64], [-4.25, -4.38, 18.87], [-5.3, -1.42, 29.2], [-8.58, -1.42, 29.29], [-7.41, 0.12, 26.67], [-6.47, -2.96, 26.62], [-5.3, -1.42, 23.99], [-8.59, -1.42, 23.99], [-7.41, 0.09, 21.38], [-6.43, -2.95, 21.29], [-5.42, -1.54, 18.43], [-8.78, -1.57, 18.61], [-3.42, -7.58, 29.2], [-6.7, -7.58, 29.29], [-5.53, -6.04, 26.67], [-4.59, -9.12, 26.62], [-3.42, -7.57, 23.99], [-6.71, -7.57, 23.99], [-5.6, -6.04, 21.38], [-4.55, -9.04, 21.31], [-3.64, -7.45, 18.38], [-6.82, -7.59, 18.6], [-7.64, -4.5, 29.2], [-2.48, -10.66, 29.29], [-9.76, -2.96, 26.67], [-8.81, -6.04, 26.62], [-7.65, -4.5, 23.99], [-2.49, -10.65, 23.99], [-9.79, -2.96, 21.39], [-8.89, -6.11, 21.4], [-7.94, -4.52, 18.74], [-2.66, -10.49, 18.57]], "relaxed_positions_A": [[-7.04, -3.74, 6.55], [-8.44, -2.67, 7.06], [-7.04, -5.62, 7.1], [-7.04, -1.44, 7.52], [-8.45, -3.07, 8.86], [-7.04, -1.92, 9.36], [-8.45, -5.0, 9.41], [-8.45, -0.78, 9.9], [-7.04, -2.43, 11.19], [-8.45, -1.29, 11.71], [-7.04, -4.37, 11.71], [-7.04, -0.14, 12.23], [-8.44, -1.8, 13.53], [-7.03, -0.63, 14.05], [-8.45, -3.74, 14.03], [-8.45, -5.64, 14.57], [-7.03, -1.14, 15.9], [-8.4, -6.21, 16.52], [-7.0, -3.08, 16.39], [-6.97, -5.03, 16.91], [-7.04, 2.41, 6.55], [-8.44, 3.49, 7.06], [-7.04, 0.53, 7.1], [-7.04, 4.72, 7.52], [-8.45, 3.09, 8.86], [-7.04, 4.24, 9.36], [-8.45, 1.15, 9.41], [-8.45, 5.38, 9.9], [-7.04, 3.73, 11.19], [-8.45, 4.87, 11.71], [-7.04, 1.79, 11.71], [-9.85, -6.29, 12.25], [-8.45, 4.38, 13.54], [-9.86, -6.78, 14.08], [-8.44, 2.43, 13.99], [-8.44, 0.51, 14.52], [-7.05, 5.01, 15.97], [-8.44, -0.05, 16.45], [-7.09, 3.03, 16.41], [-7.13, 1.13, 17.14], [-4.22, -3.74, 6.55], [-5.63, -2.67, 7.06], [-4.22, -5.62, 7.1], [-4.22, -1.44, 7.52], [-5.63, -3.07, 8.86], [-4.22, -1.92, 9.36], [-5.63, -5.0, 9.41], [-5.63, -0.78, 9.9], [-4.22, -2.43, 11.19], [-5.63, -1.29, 11.71], [-4.22, -4.37, 11.71], [-4.22, -0.14, 12.24], [-5.63, -1.8, 13.53], [-4.23, -0.62, 14.07], [-5.62, -3.74, 14.03], [-5.61, -5.66, 14.58], [-4.28, -1.14, 15.93], [-5.58, -6.19, 16.51], [-4.19, -3.12, 16.42], [-4.15, -5.09, 17.05], [-4.22, 2.41, 6.55], [-5.63, 3.49, 7.06], [-4.22, 0.53, 7.1], [-7.04, -7.59, 7.52], [-5.63, 3.09, 8.86], [-7.04, -8.08, 9.36], [-5.63, 1.15, 9.41], [-8.45, -6.94, 9.9], [-7.04, -8.59, 11.19], [-8.45, -7.45, 11.71], [-4.22, 1.79, 11.71], [-7.04, -6.29, 12.24], [-8.45, -7.93, 13.54], [-7.03, -6.79, 14.07], [-5.63, 2.43, 14.0], [-5.64, 0.53, 14.51], [-7.01, -7.32, 15.9], [-5.7, -0.01, 16.53], [-4.26, 3.05, 16.42], [-4.33, 1.13, 17.15], [-1.41, -3.74, 6.55], [-2.81, -2.67, 7.06], [-1.41, -5.62, 7.1], [-1.41, -1.44, 7.52], [-2.81, -3.07, 8.86], [-1.41, -1.92, 9.36], [-2.82, -5.0, 9.41], [-2.81, -0.78, 9.9], [-1.41, -2.43, 11.19], [-2.82, -1.29, 11.71], [-1.41, -4.37, 11.71], [-1.41, -0.14, 12.24], [-2.82, -1.78, 13.54], [-1.42, -0.61, 14.08], [-2.82, -3.73, 13.99], [-2.82, -5.65, 14.51], [-1.45, -1.11, 15.92], [-2.74, -6.19, 16.46], [-1.43, -3.07, 16.3], [-1.41, -5.0, 16.8], [-4.22, -9.9, 6.55], [-5.63, -8.83, 7.06], [-1.41, 0.53, 7.1], [-4.22, -7.59, 7.52], [-5.63, -9.22, 8.86], [-4.22, -8.08, 9.36], [-2.82, 1.15, 9.41], [-5.63, -6.94, 9.9], [-4.22, -8.59, 11.19], [-5.63, -7.45, 11.71], [-4.22, -10.52, 11.71], [-4.23, -6.3, 12.24], [-5.63, -7.95, 13.54], [-4.22, -6.8, 14.06], [-5.64, -9.89, 14.02], [-2.83, 0.53, 14.57], [-4.18, -7.34, 15.95], [-2.89, -0.04, 16.55], [-4.23, -9.32, 16.42], [-4.23, -11.21, 17.12], [-9.85, -3.74, 6.55], [-2.81, -8.83, 7.06], [-9.85, -5.62, 7.1], [-9.85, -1.44, 7.52], [-2.81, -9.22, 8.86], [-9.85, -1.92, 9.36], [-2.82, -11.16, 9.41], [-2.81, -6.94, 9.9], [-9.85, -2.43, 11.19], [-2.82, -7.45, 11.71], [-9.85, -4.37, 11.71], [-9.85, -0.14, 12.23], [-2.81, -7.95, 13.53], [-9.85, -0.64, 14.04], [-2.81, -9.89, 14.03], [-2.81, -11.79, 14.58], [-9.82, -1.19, 15.86], [-0.04, -0.04, 16.56], [-9.82, -3.11, 16.47], [-9.79, -5.09, 17.24], [-7.16, 4.67, 29.24], [-1.99, -1.48, 29.33], [-0.82, 0.06, 26.71], [-8.33, 3.14, 26.66], [-7.16, 4.68, 24.03], [-2.0, -1.48, 24.03], [-0.81, 0.08, 21.38], [-8.28, 3.2, 21.37], [-7.18, 4.88, 18.46], [-2.08, -1.64, 18.51], [-2.93, 1.59, 29.24], [-6.21, 1.6, 29.33], [-5.05, 3.14, 26.71], [-4.1, 0.06, 26.66], [-2.94, 1.6, 24.03], [-6.22, 1.6, 24.03], [-5.07, 3.12, 21.38], [-4.13, 0.02, 21.32], [-2.84, 1.61, 18.7], [-5.84, 1.84, 18.51], [-1.06, -4.56, 29.24], [-4.34, -4.56, 29.33], [-3.17, -3.02, 26.71], [-2.23, -6.1, 26.66], [-1.06, -4.56, 24.03], [-4.34, -4.56, 24.03], [-3.11, -3.01, 21.44], [-2.27, -6.1, 21.22], [-8.97, 1.58, 18.63], [-4.24, -4.37, 18.85], [-5.28, -1.49, 29.24], [-8.56, -1.48, 29.33], [-7.39, 0.06, 26.71], [-6.45, -3.02, 26.66], [-5.28, -1.48, 24.03], [-8.57, -1.48, 24.03], [-7.38, 0.04, 21.39], [-6.43, -3.01, 21.31], [-5.4, -1.51, 18.4], [-8.83, -1.61, 18.55], [-3.4, -7.64, 29.24], [-6.68, -7.64, 29.33], [-5.52, -6.1, 26.71], [-4.57, -9.18, 26.66], [-3.41, -7.64, 24.03], [-6.69, -7.64, 24.03], [-5.58, -6.11, 21.38], [-4.56, -9.13, 21.34], [-3.72, -7.46, 18.4], [-6.88, -7.63, 18.52], [-7.63, -4.56, 29.24], [-2.46, -10.72, 29.33], [-9.74, -3.02, 26.71], [-8.8, -6.1, 26.66], [-7.63, -4.56, 24.03], [-2.47, -10.72, 24.03], [-9.79, -3.04, 21.39], [-8.85, -6.15, 21.41], [-7.91, -4.58, 18.71], [-2.65, -10.49, 18.57]], "largest_force_eV_per_A": 0.073}, "run_times": ["structure search with the learned potential PET-MAD and D3 (200 atoms): 351 s on 16 vCPUs (AMD EPYC).", "r²SCAN+rVV10 relaxation of a slab in our DFT code, 3 runs (60 to 200 atoms): 47 to 967 s each on 16 vCPUs (Intel Xeon).", "r²SCAN+rVV10 single point of a slab in our DFT code (200 atoms): 562 s on 60 vCPUs (Intel Xeon).", "r²SCAN+rVV10 single point of a slab in our DFT code, 2 runs (60 to 140 atoms): 44 to 302 s each on 16 vCPUs (Intel Xeon)."]}